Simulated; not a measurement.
{"fragment": "SiH2I2", "formula": "SiH2I2", "covered_by": "I*, 7 in the cell, or 5.6 a nm²", "face": "tetragonal MoSi₂(112)", "about": "Part of a network of reactions for the thermal atomic layer deposition of MoSi2 on itself. The slab was cut from the crystal at rev-vdW-DF2's lattice (a = 3.215, c = 7.867 Å), and is 8.3 Å thick, with its lowest 57% of atoms held and Si outermost. In rev-vdW-DF2 it had the lowest surface energy of 19 endings of 9 low-index faces that aren't polar, each in its smallest cell, at chemical potentials midway between those of the film's equilibria with its two neighbouring solids. In rev-vdW-DF2's tests of this slab with Cl, CO and an adatom, a finer k-mesh than the energies' moved an energy of adsorption by up to 0.02 eV (1.8%), a wider cell (where the site was the same) by 0.03 eV (2.3%), and more held layers by 0.09 eV (7.4%), where the percentages are of those energies' mean size. Its outer atoms shift off their symmetric places, in patterns that lie within 0.02 eV a cell of one another. The film is taken to be this form of the crystal, though it may grow in another, or be amorphous.", "method": "Plane-wave PAW DFT in our DFT code. rev-vdW-DF2 made the structures and vibrations, from starts that learned potentials proposed, and r²SCAN+rVV10, optB88-vdW and RPBE are single points on those structures. optB88-vdW is close kin to rev-vdW-DF2, so their agreement shows little. RPBE has no dispersion, so it binds large fragments too weakly, to the slab and to each other. A star marks what is adsorbed. Energies are electronic, with no zero-point energy unless they say so. PET-MAD ran with D3 dispersion. The slab is Mo24Si60, with its lowest 48 atoms held, in a cell of 1.24 nm² by 27.5 Å, with a dipole correction. Its k-mesh is 2×2 shifted for structures and 3×3 for energies, which are extrapolated from a Gaussian smearing of 0.2 eV. Each energy had a search for lower electronic states. rev-vdW-DF2's also tested for a magnet, and the other methods have spin only where it found one. In a bond or a structure the slab's atoms are marked (s) and the layer's (l), and z is from the slab's highest atom under the layer alone. Atoms count as bonded within 1.22 times the sum of their covalent radii plus 0.1 Å, and hollows of different stacking aren't told apart. Wavenumbers are with the slab held still, so by the reduced mass the stretch of a bond to one of its atoms is too low, by up to about half where that atom is much the lighter. The layer is held still too, so the stretch of a heavy atom's bond to one of its light atoms can be several times too low. The layer's copies are spectators, and whatever the equation names is added to them. Every structure has that same count, which stay whole on the slab but are arranged anew, and its energy is taken against the layer alone, as its own search arranged it, which needn't be the lowest way. What is added can squeeze the spectators into the rest of a small cell, which can cost more than on a wide face at this coverage. Only a metal atom that is added, bare or in a complex, may bond to spectators, and not if one of its ligands is their like. Any other bond to one counts as another species, and so as another step. Whether such a layer would form, or last at a process's temperature, isn't tested here.", "the_layer_alone_in_rev-vdW-DF2": {"copies_by_their_bonds": {"I to 1 Si": 6, "I to 1 Mo and 2 Si": 1}, "it_rebuilds_the_face": "It moves atoms of the slab by up to about 1.0 Å."}, "known_errors": ["Against 9 binding energies of H, O and small molecules on Ru, Rh and Ir, derived from measurements, the mean absolute error was 0.33 eV (29% of the mean size) in rev-vdW-DF2, 0.49 (43%) in r²SCAN+rVV10, 0.33 (29%) in optB88-vdW and 0.29 (25%) in RPBE. In rev-vdW-DF2, all of them were too strong. RPBE's error is mostly that of NH₃ and two alkanes, which it binds too weakly or not at all. In rev-vdW-DF2, 7 differences between them of over 0.2 eV (0.61 on average) were 25% off, and 100% had the right sign. So rev-vdW-DF2 missed our pass mark (0.2 eV and 25%, with differences under 50% off and 85% right in sign). Trends between faces are barely tested. No measured case had a halogen, a precursor or a large ligand, or was on Mo or a compound.", "That check is of clean faces. Among spectators only two values were checked, water's binding among O on Ru and CO's barrier to burning among O on Rh (with 0.44 of a layer, against the measured 0.5), and the mean absolute error was 0.18 eV (20% of the mean size) in rev-vdW-DF2, 0.33 (37%) in r²SCAN+rVV10, 0.18 (21%) in optB88-vdW and 0.27 (30%) in RPBE. These are too few for a pass.", "A lower arrangement may exist. A fragment that is no step's reactant has seldom had such a start.", "Of 161 random states and tops on covered faces, a search twice as long from another seed found one lower by over 0.1 eV for 29 (18%), by 1.12 eV at most, and only a higher one for 25. It found one for 1 of the 2 that had none.", "In 14 random cases with no spin in the narrower cells, VASP's r²SCAN+rVV10 gave the saddles' heights over their two ends within 0.008 eV of this program's on average (1.0% of their mean size), and 0.04 eV at worst."], "search": "The learned potential PET-MAD relaxed 112 starts, and then 64 changes to the lowest. The starts brought the free molecule down onto the layer or into a hole in it, or took its poses from the clean face, so a lower form may lie behind a barrier. Some were set aside, as one of the slab's atoms left its site (12 starts); it bonded to a spectator (1 start); two spectators came within bonding distance (1 start). Another learned potential relaxed the lowest again. DFT relaxed 6 of the proposed structures.", "reaction": "SiH2I2(g) → SiH2I2*", "its_energy_eV": {"covered": {"rev-vdW-DF2": -0.49, "r²SCAN+rVV10": -0.54, "optB88-vdW": -0.63, "RPBE": 0.26, "range": "0.89 eV, 185% of their mean size (0.14 eV without RPBE)", "signs": "differ, but only by RPBE's"}, "clean": {"rev-vdW-DF2": -0.64, "r²SCAN+rVV10": -0.65, "optB88-vdW": -0.71, "RPBE": 0.17}}, "rise_from_the_clean_face_eV": {"rev-vdW-DF2": 0.15, "r²SCAN+rVV10": 0.11, "optB88-vdW": 0.08, "RPBE": 0.09, "range": "0.07 eV, 65% of their mean size (0.07 eV without RPBE)", "signs": "agree"}, "in_rev-vdW-DF2": {"bonded": "it lies clear of the slab", "bonded_on_the_clean_face": "no bond to the slab", "bonds_to_the_slab_Å": "none, and the nearest contact is 4.02 Å", "own_bonds_Å": {"I1–Si2": 2.47, "Si2–H3": 1.48, "Si2–H4": 1.49, "Si2–I5": 2.46}, "bader_charge_e": -0.0, "bader_charges_e": {"I1": -0.51, "Si2": 2.27, "H3": -0.62, "H4": -0.62, "I5": -0.51}, "work_function_eV": {"the_layer_alone": 5.22, "with_it": 5.33}, "wavenumbers_cm-1": "12 18 21 28 34 80 101 307 367 497 637 744 865 2168 2199", "to_the_nearest_spectators_Å": ["Si2–I(l) 3.88", "I1–I(l) 3.96", "I5–I(l) 4.07"], "structure_Å": "I1 0.00 0.00 4.93; Si2 1.44 1.93 4.40; H3 0.70 3.17 4.75; H4 1.81 1.86 2.96; I5 3.49 1.86 5.75; I(l) -1.63 2.97 2.27; I(l) -0.02 -0.69 1.03; I(l) 5.34 2.65 2.22"}, "notes_on_the_results": {"doubts": ["SiH2I2*, with the layer, moves an atom of the slab by about 0.98 Å, so it doesn't simply lie on the face as that was cut."]}, "run_times": ["a search for a fragment's layers with the learned potential PET-MAD (102 atoms): 2,400 s on 16 vCPUs (AMD EPYC).", "anneals by molecular dynamics, and relaxations with a learned potential, and not DFT (91 atoms): 99 s on one shared H100.", "relaxations with a learned potential, and not DFT, 2 runs (91 to 96 atoms): 2 s each on one shared H100.", "rev-vdW-DF2 relaxation of a slab in our DFT code, 10 runs (91 to 96 atoms): 82 to 203 s each on 16 vCPUs (AMD EPYC, Intel Xeon).", "rev-vdW-DF2 single point on a slab in our DFT code, with a search for lower electronic states, 4 runs (91 to 96 atoms): 32 to 467 s each on 16 vCPUs (AMD EPYC, Intel Xeon).", "a search for a fragment's poses with the learned potential PET-MAD (89 atoms): 543 s on 16 vCPUs (AMD EPYC).", "a search for a fragment's poses among spectators with the learned potential PET-MAD (96 atoms): 1,001 s on 16 vCPUs (Intel Xeon).", "r²SCAN+rVV10 single point on a slab in our DFT code, with a search for lower electronic states, 2 runs (91 to 96 atoms): 130 to 152 s each on 16 vCPUs (AMD EPYC).", "optB88-vdW single point on a slab in our DFT code, with a search for lower electronic states, 2 runs (91 to 96 atoms): 70 to 103 s each on 16 vCPUs (AMD EPYC, Intel Xeon).", "RPBE single point on a slab in our DFT code, with a search for lower electronic states, 2 runs (91 to 96 atoms): 32 to 124 s each on 16 vCPUs (AMD EPYC, Intel Xeon).", "rev-vdW-DF2 force constants of an adsorbate by finite differences in our DFT code (96 atoms): 348 s on 16 vCPUs (AMD EPYC)."]}